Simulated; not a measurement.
{"formula": "C18H16N4O2S", "space_group": "P1", "property": "refractive index and optical absorption", "method": {"name": "r²SCAN+rVV10 by independent particles, moved to HSE06's gap, without excitons, local fields, phonons or spin–orbit coupling", "program": "dft", "known_error": "In our tests on three crystals of molecules or rare-gas atoms the refractive index was 6 to 9% too high, partly because their relaxed cells are denser than the measured ones."}, "notes": ["Local fields, which are strong in a molecule or a molecular ion, would lower the index most along its bonds, and can halve the birefringence, though they hardly changed a carbonate's.", "The onsets rest on HSE06's gap, which is too narrow in such crystals, and leave out excitons, which lower a real edge and so take back much of that error, or reverse it. In our two tests, that gap lay 0.3 and 0.4 eV above the measured edge of absorption.", "Coordinates of k are in the reciprocal axes of the conventional cell.", "The remaining notes are on the crystal's structure and ground state.", "In a crystal of molecules, the gap in r²SCAN+rVV10 was typically 35 to 45% narrower than by G₀W₀ in our tests."], "values": {"refractive_index_at_long_wavelengths": 1.82, "electronic_permittivity": 3.3, "refractive_index_at_589_nm": 1.87, "refractive_index_at_589_nm_by_polarisation": {"at 31° from b": 1.75, "at 42° from c": 1.87, "at 29° from a": 1.97}, "birefringence_at_long_wavelengths": 0.203, "birefringence_at_589_nm": 0.218, "abbe_number": 21, "onset_of_direct_absorption_at_1_per_μm_eV": 4.03, "onset_above_band_gap_eV": 0.05, "onset_of_direct_absorption_at_10_per_μm_eV": 4.06, "direct_absorption_at_589_nm_per_μm": 0, "efficiency_of_an_ideal_solar_cell_0.5_μm_thick_by_direct_absorption_percent": 0.0}, "structure": {"cell": {"a": 5.96, "b": 7.157, "c": 9.693, "alpha": 101.92, "beta": 92.56, "gamma": 108.37}, "sites": [["C", "1a", 0, 0, 0], ["C", "1a", 0.0085, 0.4557, 0.2708], ["C", "1a", 0.1111, 0.97, 0.2686], ["C", "1a", 0.1319, 0.5272, 0.0157], ["C", "1a", 0.1863, 0.9711, 0.4194], ["C", "1a", 0.2111, 0.5809, 0.6529], ["C", "1a", 0.2435, 0.5195, 0.242], ["C", "1a", 0.2816, 0.0293, 0.1783], ["C", "1a", 0.281, 0.7898, 0.7149], ["C", "1a", 0.3963, 0.524, 0.5995], ["C", "1a", 0.4039, 0.3268, 0.5205], ["C", "1a", 0.5169, 0.8899, 0.7066], ["C", "1a", 0.6592, 0.1058, 0.7558], ["C", "1a", 0.7027, 0.4309, 0.9132], ["C", "1a", 0.816, 0.9326, 0.0793], ["C", "1a", 0.8301, 0.4291, 0.1645], ["C", "1a", 0.873, 0.9181, 0.2162], ["C", "1a", 0.8912, 0.4635, 0.0327], ["H", "1a", 0.0325, 0.4757, 0.6466], ["H", "1a", 0.0546, 0.8524, 0.4555], ["H", "1a", 0.0733, 0.1746, 0.5721], ["H", "1a", 0.1865, 0.5561, 0.9144], ["H", "1a", 0.162, 0.8655, 0.761], ["H", "1a", 0.3568, 0.9448, 0.4268], ["H", "1a", 0.3887, 0.5421, 0.3224], ["H", "1a", 0.4684, 0.0671, 0.2155], ["H", "1a", 0.4424, 0.1466, 0.9112], ["H", "1a", 0.574, 0.5021, 0.9533], ["H", "1a", 0.6323, 0.892, 0.0349], ["H", "1a", 0.6449, 0.3828, 0.1836], ["H", "1a", 0.7332, 0.8658, 0.2813], ["H", "1a", 0.7826, 0.4972, 0.828], ["H", "1a", 0.9637, 0.0201, 0.8943], ["H", "1a", 0.964, 0.4278, 0.3734], ["O", "1a", 0.5796, 0.3175, 0.4599], ["O", "1a", 0.8498, 0.1765, 0.7079], ["N", "1a", 0.2103, 0.164, 0.5153], ["N", "1a", 0.2295, 0.0455, 0.0468], ["N", "1a", 0.3063, 0.5567, 0.1174], ["N", "1a", 0.5718, 0.2168, 0.8541], ["S", "1a", 0.6531, 0.7279, 0.6205]], "relaxed_in": "r²SCAN+rVV10", "starting_structure": "a measured one from the Crystallography Open Database"}, "ground_state": {"method": "r²SCAN+rVV10", "program": "dft", "energy_above_hull_meV_per_atom": 208, "magnetic_order": "none"}, "notes_on_the_results": {"notes": ["Every transition is moved up by 0.96 eV, which makes the least direct gap 4.03 eV, as in HSE06. The band gap in HSE06 is 3.98 eV, and without phonons nothing is absorbed between the two.", "The transition across r²SCAN+rVV10's least direct gap, at the zone-boundary point k = (0.5, −0.5, 0.5), is weak: its Kane energy 2|p|²/m is 0.39 eV, as a mean over polarisations. The first transition at that point whose mean Kane energy is 1 eV or more lies 2.14 eV higher. But absorption is strong just above that gap, so the transition across the least direct gap doesn't describe the edge.", "Some polarisation reaches 1 per μm at 4.03 eV, and at 4.37 eV all of them do, a spread of 0.34 eV. The first polarisation lies at 41° from b and the last at 42° from c, 85° apart.", "Up to 11 eV, the mean ε₂, smoothed by 0.1 eV, has peaks of 2.9 at 4.4 eV, 4.2 at 6.7 eV, 1.5 at 8.5 eV and 1.6 at 9.8 eV."]}, "run_times": {"this_property": ["HSE06 single point with band energies (41 atoms, 18 k-points, bands at 7 k-points): 38 s on 16 vCPUs (AMD EPYC).", "r²SCAN+rVV10 single point with independent-particle optics (41 atoms, 48 k-points, 159 bands, k·p interpolation between the k-points): 54 s on 16 vCPUs (AMD EPYC).", "r²SCAN+rVV10 single point with independent-particle optics (41 atoms, 48 k-points, 1 k-point for the optics, 57 empty bands): 34 s on 16 vCPUs (AMD EPYC).", "Together these used 34 vCPU-minutes."]}}